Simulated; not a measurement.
{"formula": "Ir2Al9", "space_group": "P2_1/c", "property": "lattice thermal conductivity", "of": {"temperature_K": 600}, "method": {"name": "the phonons' Boltzmann equation with three-phonon, four-phonon and isotope scattering but none by electrons, and wave-like tunnelling between branches, on forces from r²SCAN", "program": "The DFT code, phono3py 4.13 and FourPhonon 1.3, with our own scripts for the force constants", "known_error": "In our tests near 300 K, some in PBEsol, crystals that were too anharmonic for this method or had imaginary modes came out at 0.3 to 4 times the measured value."}, "notes": ["In r²SCAN the crystal has no gap, or one of under 0.1 eV. Heat that electrons carry, which is most of a good metal's, is left out, and so is their scattering of phonons. In our test, InAs, InSb and black phosphorus, whose calculated gaps are under 0.1 eV, came within 13% of their measured conductivities. Cu, TiC and θ-TaN came within 15% of the lattice's part in published calculations that have that scattering, but W was 4 times as high. Al was about 2 to 3.5 times as high as published even without it. TiN, HfN, TaC and NbC, which were checked for their high values, were 4 to 9 times as high as published lattice parts.", "The supercells' electrons are smeared by 0.2 eV, which weakens any anomaly that comes from the Fermi surface.", "Wavevectors q are in the reciprocal axes of the conventional cell.", "The values leave out spin–orbit coupling."], "caution": "Some of these results are doubtful; see the notes after them.", "values": {"conductivity_W_per_m_K": null}, "structure": {"cell": {"a": 6.356, "b": 6.434, "c": 8.709, "beta": 95.09}, "sites": [["Ir", "4e", 0.2637, 0.1232, 0.8312], ["Al", "2a", 0, 0, 0], ["Al", "4e", 0.0984, 0.714, 0.2258], ["Al", "4e", 0.2142, 0.1045, 0.5393], ["Al", "4e", 0.3879, 0.6933, 0.4983], ["Al", "4e", 0.4023, 0.0198, 0.272]], "relaxed_in": "r²SCAN", "starting_structure": "a measured one from the Crystallography Open Database"}, "ground_state": {"method": "r²SCAN", "program": "dft", "energy_above_hull_meV_per_atom": 0, "magnetic_order": "none"}, "notes_on_the_results": {"notes": ["The conductivity isn't settled, since at 600 K the calculated widths of its phonons are on average 8.3% of their frequencies, and we trust this perturbation theory only up to 8%. The fitted force constants give no imaginary phonon.", "The solution itself came to 1.15 W/(m K), as a mean over directions. That and the figures below may be far off, and count as no values. In our tests, crystals that were too anharmonic mostly came out at 0.4 to 0.9 times their measured conductivities, but CuI at 4 times. The force constants were fitted to the forces in 70 randomly displaced supercells, without the long-range forces of Born charges, which need a gap.", "By direction, the solution came to 1.19 W/(m K) along a, 1.11 along b and 1.19 along c, and its principal values are 1.00, 1.11 and 1.34. The lowest lies 42° from the normal to b and c.", "The heat capacity is 2.49 MJ/(m³ K). In displacements as large as classical thermal motion's, the cubic forces are 23% of the harmonic ones. The strongest bonds set that figure, which says little of a loosely held atom. Over all the modes, most of which carry little heat, the phonons' widths are on average 8.3% of their frequencies. Four-phonon collisions make 26% of the scattering of those that carry the heat.", "Half of the heat is carried by phonons below 58 cm⁻¹, and nine tenths below 127, in a spectrum that reaches 465. Half is carried by free paths of over 9.1 nm, in modes that hold 0.36% of the heat capacity. Half is carried by phonons that are faster than 3.3 km/s, and half by those that live longer than 2.6 ps. These medians follow whichever modes still carry the heat, so more scattering can raise them.", "By frequency, in steps of 25 cm⁻¹ from zero, the shares of the heat are 8, 36, 18, 20, 8, 3, 1, 1 and 1%, with 4% above 225. By branch, counted from the lowest at each wavevector, the first 6 carry 17, 26, 17, 12, 4 and 3%, and the other 60 together 21%.", "These are the 8 modes with the largest shares of the heat on this mesh of 315 wavevectors, each with its number of equivalent wavevectors, its frequency, speed and lifetime, and their joint share: branch 3 at q = (0, 0, 1/5), ×2, 46 cm⁻¹, 5.8 km/s, 6.0 ps, 3.9%; branch 3 at q = (0, 1/7, 0), ×2, 46 cm⁻¹, 6.0 km/s, 5.7 ps, 3.8%; branch 1 at q = (1/9, 0, 0), ×2, 19 cm⁻¹, 3.3 km/s, 25 ps, 3.7%; branch 2 at q = (1/9, 1/7, 0), ×4, 36 cm⁻¹, 3.6 km/s, 9.0 ps, 3.6%; branch 2 at q = (0, 1/7, 1/5), ×4, 39 cm⁻¹, 3.5 km/s, 9.3 ps, 3.5%; branch 2 at q = (1/9, 0, −1/5), ×2, 35 cm⁻¹, 3.6 km/s, 13 ps, 2.8%; branch 4 at q = (1/9, 1/7, 0), ×4, 58 cm⁻¹, 5.7 km/s, 2.6 ps, 2.6%; branch 1 at q = (1/9, 1/7, 0), ×4, 32 cm⁻¹, 3.4 km/s, 6.6 ps, 2.3%. The modes nearest Γ also stand for the longer waves that the mesh misses, so their shares, and those of the lowest frequencies, depend on the mesh. The four-phonon rates are sampled at random, so the lifetime and share of a mode that is scattered mostly that way can be far off.", "It would be 41% higher without four-phonon scattering, the same with one isotope of each element, and the same by relaxation times. Tunnelling between modes gives 33% of it, or 0.38 W/(m K), which is left out of the shares of the heat above. Tunnelling isn't calculated again for any figure in grains, with one isotope or without four-phonon scattering. Our own correction for the longest sound waves, which phono3py's mesh samples poorly, gives 12% of the conductivity. In grains of 100 nm, whose walls scatter every phonon, it is 1.03 W/(m K), or 90% as much.", "At 600 K its phonons are strongly damped. Heat then also shifts their frequencies, which is left out, and can change the value by a third or more.", "A separate calculation of its harmonic spectrum, by frozen waves, found no imaginary mode at its own wavevectors."]}, "run_times": {"this_property": ["Drawing of randomly displaced supercells: 2 s on 4 vCPUs (AMD EPYC).", "r²SCAN single point, 74 runs: from 14 s (66 atoms, 18 k-points) to 1.8 min (110 atoms, 48 k-points) on 16 vCPUs (AMD EPYC), summing to 41 min.", "phono3py and FourPhonon, phonon Boltzmann transport with three-phonon scattering and randomly sampled four-phonon processes, after a fit of force constants to given forces (22 atoms, 315 three-phonon q-points): 7.0 min on 16 vCPUs (AMD EPYC).", "Together these used 13 vCPU-hours."]}}